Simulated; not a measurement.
{"formula": "Nb3Mn", "space_group": "Immm", "property": "magnetic moments under pressure", "method": {"name": "r²SCAN, from cells of slightly less and more volume with the shape and atoms relaxed, at 0 K", "program": "dft", "known_error": "In our tests of r²SCAN on three strongly magnetic metals, the net moment's fall with pressure was within 12% of the measured one in two of them, but three times too small in YFe₂, and in 29 crystals whose d ln m/d ln V was 1 or more, another meta-GGA found no magnetic order in half, and typically differed by a factor of two in the rest."}, "notes": ["The remaining notes are on the crystal's structure and ground state.", "r²SCAN can give a metal moments that are too large, or that the real one lacks, and can choose the wrong order."], "caution": "The crystal's structure or ground state is in some doubt; see the notes after the results.", "values": {"log_moment_slope_with_log_volume": 2.29, "hydrostatic_bulk_modulus_GPa": 125}, "structure": {"cell": {"a": 3.296, "b": 4.618, "c": 8.868}, "sites": [["Nb", "2a", 0, 0, 0], ["Nb", "4j", 0.5, 0, 0.2498], ["Mn", "2c", 0.5, 0.5, 0]], "relaxed_in": "r²SCAN", "starting_structure": "a calculated one from the Alexandria database"}, "ground_state": {"method": "r²SCAN", "program": "dft", "energy_above_hull_meV_per_atom": 85, "magnetic_order": "antiferromagnetic"}, "notes_on_the_results": {"notes": ["With 2% less and more volume (steps of 0.02 in ln V), and the shape and atoms relaxed, in the same magnetic order, the pressure changes by +2.53 and −2.47 GPa, which is a bulk modulus of 125 GPa. Each 1% of volume changes a by 0.40%, b by 0.26% and c by 0.34%.", "The integral of the spin density's size, which is 1.06 μB per atom, changes by −5.17% when squeezed and by +4.00% when stretched, so d ln m/d ln V is 2.29.", "The remaining notes are on the crystal's structure and ground state.", "In its magnetic order, a distortion strains the crystal by up to 0.9%, which is averaged out in the structure that is given."]}, "run_times": {"this_property": ["r²SCAN relaxation in a fixed cell, 9 runs (8 atoms, 675 k-points, spin-polarised): from 19 s (2 steps) to 1.7 min (4 steps) on 16 vCPUs, summing to 6.7 min."]}}